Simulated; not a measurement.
{"title": "Selective deposition: binding and first reactions of Si₂H₆ [disilane] on amorphous Si₂N₂O with 1.7 NH₂, 3.4 OH and 3.4 NH per nm²", "notation": "A star marks what is bound to the surface. SiH₃ is silyl.", "series": [{"series": "Selective deposition: Si₂H₆ [disilane] on each surface", "what_changes": "the surface"}, {"series": "Selective deposition: each precursor on amorphous Si₂N₂O with 1.7 NH₂, 3.4 OH and 3.4 NH per nm²", "what_changes": "the precursor"}], "method": {"slab": "The slab was cut from a glass that learned NEP potentials quenched from the melt, and that r²SCAN+rVV10 relaxed to zero stress. Its lower part is held, and the cut bonds there are capped with H. The learned PET-MAD-S 1.6 annealed both the glass and the slab's top, and r²SCAN+rVV10 then chose among several forms. For this record DFT relaxed all but the 43 held atoms of the slab's 115 (Si₃₅N₃₈H₂₄O₁₈), in a periodic cell of 10.92 by 10.79 Å at 90° (1.18 nm²) that is 30 Å high.", "dft": "Plane-wave PAW DFT, with a cutoff of 540 eV (around which the plane waves fade out), the Γ point alone, Gaussian smearing of 0.01 eV and a dipole correction. Each gas is one molecule in a box, at the same cutoff. Structures were converged on r²SCAN+rVV10's own forces, to 0.03 eV/Å unless a doubt says otherwise, by our optimiser, in which a learned potential only chooses the next point. Each energy is then a single point with a search for lower electronic states, magnetic ones included. The values in HSE06-D3(BJ), optB88-vdW, rev-vdW-DF2 and ωB97M-V are such single points on r²SCAN+rVV10's structures, and not those methods' own minima or saddles.", "search_for_poses": "Poses of the whole molecule were proposed by the learned potential PET-MAD-S 1.6.0 and another learned potential, from 240 starts and by brief heating. DFT relaxed 6 of the lowest. The bound state is the lowest that stayed whole, of those and of the reactions' own starts, and a lower one may exist.", "search_for_reactions": "The sorts of reaction were chosen by rule, from the molecule's groups and the face's sites. Each was searched with the potential PET-MAD (PET-MAD-S 1.6, learned from r²SCAN without spin), with D3(BJ) added, from many docked starts at a few sites of each kind and from the lowest poses, by climbing from half-made bonds and by driving them. A second search with a learned potential proposed further paths. DFT followed the likeliest paths of the likeliest sorts, going by their tops and by how firmly their products are held. A product is its own path's, and a lower one may lie at another site. A saddle has a negative curvature in DFT, and was followed down on both sides. No barrier was searched for between the gas, the bound state and a path's own start. A lower path, or another reaction altogether, may exist.", "warnings": "The optimiser's points go through the program's interface for dynamics, which can warn of a trajectory's energy whenever the search jumps to an unrelated structure. A real change of electronic state at a given structure shows against its single point, and is then listed as a doubt.", "states": "All of these are r²SCAN+rVV10's, unless a key names another method. An atom's number is its place in the cell, and a bonded neighbour is any atom within about 1.3 times the sum of the covalent radii, which at a saddle can be a mere contact. Energies count from the surface before the step, with any arriving gas far away. An imaginary wavenumber is from DFT's curvature along a direction that the optimiser's model gave, so its size is a lower limit. Bader's charges are left out where their basins were doubtful, and on a slab with covalent bonds between like atoms, where their signs can mislead. Löwdin's are on another scale, and are too positive by the electrons that their orbitals miss, as their mean shows. A slab's gap and edges are those of the whole thin slab at its k-points, surface states and underside included, so they aren't the material's own. Where a molecule has no bound empty level, its LUMO is a state of its box. The dipole is the whole cell's, and is positive where its positive end is on top. Lists of vibrations hold the other atoms still, and so can give a smaller imaginary one. Positions are those of the molecule and the atoms that hold it, with the vacuum along +z."}, "known_errors": ["This method's transition states missed our check against measurements: r²SCAN+rVV10 put 18 of 19, mostly of small molecules on silicon and metals, lower against the gas than experiments do, and was off by 0.38 eV on average (76% of their mean size, or 3.7 decades in a rate at 250 °C), and rev-vdW-DF2 by 0.30 eV (59%). A second check judged r²SCAN+rVV10's mean errors by pass marks that we fixed beforehand. Its measurements are mostly of small molecules, and its desorptions mostly of weakly bound ones, near 200 K. The 55 free-energy barriers to desorption from metals were 22% off, mostly too high, which passes, but is no better than guessing one value for all (rev-vdW-DF2 was 30% off, mostly too low, and misses). Without Au and Ag r²SCAN+rVV10's error is 32%, which would miss. The 31 on bare oxides and graphite were 18% off, which passes (rev-vdW-DF2 was 29% off, and misses). The 20 prefactors of desorption were 1.5 decades off, mostly too high, which only just passes, but is no better than guessing one value for all. The 16 free-energy barriers to a first reaction on metals were 26% off, mostly too low, which misses (rev-vdW-DF2 was 26% off, mostly too low, and misses). The 14 free-energy barriers to a layer's decomposition on metals were 51% off, mostly too high, which misses, and is no better than guessing one value for all (rev-vdW-DF2 was 50% off, and misses). The worst was four times too high, in a perfect layer that left its fragments no free site, and 3 more layers gave no value. The 10 chances that a precursor reacts at a collision were 4.2 decades off, too high in 8, which misses, and is no better than guessing one value for all (rev-vdW-DF2 was 4.0 decades off, too high in 8, and misses). About half of those references are our estimates from the dose that saturates a face, whereas the calculation is for its best site. The 12 chances that H₂ or CH₄ reacts at a collision with a metal were 1.6 decades off, too high in 12, which passes (rev-vdW-DF2 was 1.0 decades off, too high in 10, and passes). The 43 full layers' densities were 27% off, which misses. On metals the outcome was right for 42 of 43 molecules that react on heating, and 18 of 27 that leave whole, which misses. Another 5 of its slowest cases hadn't ended. No rate was checked for a precursor of Mo, Ru or Hf, on a native oxide, or for any precursor on a layer.", "In r²SCAN+rVV10, 39 bound states moved by 0.02 eV on average (1% of the binding), and by 0.2 eV at most. The tops of 34 fastest reactions moved by 0.11 eV (11% of the barrier): four were lower by 0.1 to 0.5 eV, and three were higher, the worst by 0.8 and 1.2 eV. Once a slower reaction's top fell by 0.5 eV, which made it the fastest. Both searches share their potentials and their rules for sites, so they can miss the same path.", "Outside the rates, energies are electronic ones, extrapolated to no smearing, with no zero-point, thermal or entropy terms and no spin–orbit coupling. They hold for this slab and coverage, and the slab's size wasn't varied for this case.", "The face is one ideal slab, without steps, defects or impurities other than any that its description names, and it carries one such molecule in each cell.", "These are calculated steps on ideal slabs, and no forecast of whether or where a film grows, even where the methods agree. A rule that we built on such steps called 22 of 50 published cases of selective deposition rightly (44%), where always saying “no selectivity” gets 25.", "The Si₂N₂O slab isn't in its lowest form. The values here count from the slab as it was prepared, unless they say otherwise."], "doubts": ["This is one patch of 1.2 nm² of one glass, whose sites differ from each other and from other patches'. Its top has tetrahedra that share an edge, which may be unusually reactive."], "binding": {"value": {"quantity": "adsorption energy, which is negative where it binds. With its sign turned it's the barrier to desorption, if none lies in the way of adsorption", "eV": {"r²SCAN+rVV10": -0.47, "HSE06-D3(BJ)": -0.59, "optB88-vdW": -0.57, "rev-vdW-DF2": -0.42, "ωB97M-V": -0.55}, "agreement": "The slab's 5 methods with dispersion agree on the sign, and span 0.17 eV, or 36% of r²SCAN+rVV10's value."}, "relaxed_poses_above_the_lowest_in_r²SCAN+rVV10_eV": "0.00, 0.01, 0.02, 0.05, 0.07, 0.07. These are the relaxations' own energies, before any search for a lower magnetic state.", "held_by": "no bond or hydrogen bond, going by distances", "shortest_distances_Å": {"its H to the face's H": 2.06}, "states": {"the surface alone": {"bonded_neighbours_Å": {"N79": "H98 1.02, Si75 1.69, Si62 1.70", "H100": "N83 1.01"}, "bader_charges_e": {"N79": -2.06, "H100": 0.41}, "loewdin_charges_e": {"N79": -0.98, "H100": 0.35, "mean of all atoms": 0.06}, "gap_eV": {"r²SCAN+rVV10": 4.45, "HSE06-D3(BJ)": 5.21}, "band_edges_from_the_vacuum_eV": {"r²SCAN+rVV10": {"highest_filled": -5.58, "lowest_empty": -1.13}, "HSE06-D3(BJ)": {"highest_filled": -6.24, "lowest_empty": -1.03}}, "dipole_e_Å": -0.1}, "the free molecule": {"bonded_neighbours_Å": {"Si116": "H117 1.48, H119 1.48, H118 1.48, Si120 2.33", "H118": "Si116 1.48"}, "loewdin_charges_e": {"Si116": 0.4, "H118": -0.07, "mean of all atoms": 0.05}, "homo_lumo_gap_eV": {"r²SCAN+rVV10": 7.19, "HSE06-D3(BJ)": 7.47}}, "the bound molecule": {"bonded_neighbours_Å": {"N79": "H98 1.02, Si75 1.69, Si62 1.70", "H100": "N83 1.02", "Si116": "H117 1.49, H118 1.49, H119 1.49, Si120 2.34", "H118": "Si116 1.49"}, "loewdin_charges_e": {"N79": -0.97, "H100": 0.33, "Si116": 0.38, "H118": -0.09, "mean of all atoms": 0.06}, "gap_eV": {"r²SCAN+rVV10": 4.47, "HSE06-D3(BJ)": 5.27}, "dipole_e_Å": -0.19}}, "vibrations": {"method": "r²SCAN+rVV10, harmonic, with imaginary wavenumbers written as negative", "moving_atoms": "H6Si2", "zero_point_energy_less_the_reactants_eV": 0.04, "wavenumbers_per_cm": [2243, 2226, 2202, 2197, 2196, 2185, 957, 949, 937, 924, 910, 837, 637, 631, 453, 407, 399, 238, 201, 109, 74, 61, 48, 31]}, "positions_Å": "Si62 3.98 8.98 13.65; Si75 6.44 8.09 14.69; N79 4.77 8.19 14.93; N83 2.08 11.47 15.52; H98 4.24 7.43 15.35; H100 2.28 10.74 16.20; Si116 4.43 9.44 18.00; H117 5.21 10.31 17.08; H118 3.05 9.29 17.44; H119 4.31 10.18 19.29; Si120 5.40 7.35 18.40; H121 6.79 7.51 18.89; H122 5.37 6.47 17.21; H123 4.59 6.70 19.48"}, "reactions": [{"sort": "exchange of its H with the face's O–H", "equation": "O–H* + Si₂H₆ → O–SiH₂(SiH₃)* + H₂", "reacting_bonds": {"where_the_path's_search_began": "at an OH bonded to one Si, with that group's own hydrogen", "bonds_to_form": ["H105–H117", "Si116–O104"], "bonds_to_break": ["O104–H105", "Si116–H117"]}, "outcome": "One saddle was found on the path.", "clusters": "A value “on a cluster” is the slab's in ωB97M-V, plus the named method's less ωB97M-V's on H10OSi3, which is cut from each structure around the reacting atoms, with H on its 3 cut bonds. A gas is its own cluster. Those runs are the DFT code's, all-electron and scalar-relativistic, with the functionals in x2c-TZVPPall with added diffuse functions, and with no counterpoise correction. CCSD(T) is on restricted Hartree–Fock orbitals, with a frozen core and frozen natural orbitals, in x2c-TZVPPall, and MP2 adds the step to x2c-QZVPPall with diffuse functions, without extrapolating. Whatever the cluster leaves out, such as most of a molecule's binding by dispersion, stays the hybrid's. As a test of the cut, the change from r²SCAN+rVV10 to ωB97M-V in the barrier differs by 0.01 eV between cluster and slab, or 1% of that value.", "values": [{"quantity": "barrier, from the bound molecule to the highest saddle", "eV": {"r²SCAN+rVV10": 1.44, "HSE06-D3(BJ)": 1.46, "optB88-vdW": 1.46, "rev-vdW-DF2": 1.38, "ωB97M-V": 1.62}, "agreement": "The slab's 5 methods with dispersion span 0.24 eV, or 17% of r²SCAN+rVV10's value."}, {"quantity": "energy of the highest saddle, from the reactants apart", "eV": {"r²SCAN+rVV10": 0.97, "CCSD(T) on a cluster": 1.14, "HSE06-D3(BJ)": 0.87, "optB88-vdW": 0.88, "rev-vdW-DF2": 0.96, "ωB97M-V": 1.06}, "agreement": "The slab's 5 methods with dispersion agree on the sign, and span 0.19 eV, or 20% of r²SCAN+rVV10's value."}, {"quantity": "reaction energy with all the products on the surface, from the reactants apart", "eV": {"r²SCAN+rVV10": -0.96, "CCSD(T) on a cluster": -1.03, "HSE06-D3(BJ)": -1.01, "optB88-vdW": -1.07, "rev-vdW-DF2": -0.9, "ωB97M-V": -0.99}, "agreement": "The slab's 5 methods with dispersion agree on the sign, and span 0.17 eV, or 18% of r²SCAN+rVV10's value."}, {"quantity": "reaction energy with the by-product in the gas, from the reactants apart"}], "states": [{"state": "the path's start", "is": "a minimum", "energy_eV": -0.31, "lengths_Å": {"H105–H117": 1.93, "Si116–O104": 3.44, "O104–H105": 0.96, "Si116–H117": 1.49}, "bonded_neighbours_Å": {"O104": "H105 0.96, Si75 1.64", "H105": "O104 0.96", "Si116": "H119 1.49, H118 1.49, H117 1.49, Si120 2.34", "H117": "Si116 1.49"}, "loewdin_charges_e": {"O104": -0.76, "H105": 0.41, "Si116": 0.4, "H117": -0.13, "mean of all atoms": 0.06}, "gap_eV": {"r²SCAN+rVV10": 4.45, "HSE06-D3(BJ)": 5.25}, "dipole_e_Å": -0.11}, {"state": "the saddle", "is": "a saddle", "energy_eV": 0.97, "lengths_Å": {"H105–H117": 1.27, "Si116–O104": 1.79, "O104–H105": 1.07, "Si116–H117": 1.86}, "angles_deg": {"O104–H105–H117": 127, "Si116–H117–H105": 77, "H105–O104–Si116": 86, "H117–Si116–O104": 70}, "imaginary_wavenumber_per_cm": 845, "bonded_neighbours_Å": {"O104": "H105 1.07, Si75 1.70, Si116 1.79", "H105": "O104 1.07", "Si116": "H119 1.49, H118 1.51, H117 1.86, O104 1.79, Si120 2.33", "H117": "Si116 1.86"}, "loewdin_charges_e": {"O104": -0.72, "H105": 0.36, "Si116": 0.67, "H117": -0.31, "mean of all atoms": 0.06}, "gap_eV": {"r²SCAN+rVV10": 4.52, "HSE06-D3(BJ)": 5.31}, "dipole_e_Å": -0.38}, {"state": "the path's end", "is": "a minimum", "energy_eV": -0.96, "lengths_Å": {"H105–H117": 0.75, "Si116–O104": 1.64, "O104–H105": 2.53, "Si116–H117": 2.97}, "bonded_neighbours_Å": {"O104": "Si75 1.63, Si116 1.64", "H105": "H117 0.75", "Si116": "H118 1.49, H119 1.49, O104 1.64, Si120 2.34", "H117": "H105 0.75"}, "loewdin_charges_e": {"O104": -0.82, "H105": 0.05, "Si116": 0.82, "H117": 0.01, "mean of all atoms": 0.06}, "gap_eV": {"r²SCAN+rVV10": 4.51, "HSE06-D3(BJ)": 5.32}, "dipole_e_Å": -0.16}, {"state": "the surface after the step", "is": "a minimum", "lengths_Å": {"Si116–O104": 1.64}, "bonded_neighbours_Å": {"O104": "Si75 1.63, Si116 1.64", "Si116": "H118 1.49, H119 1.49, O104 1.64, Si120 2.34"}, "loewdin_charges_e": {"O104": -0.82, "Si116": 0.84, "mean of all atoms": 0.06}, "gap_eV": {"r²SCAN+rVV10": 4.42, "HSE06-D3(BJ)": 5.27}, "band_edges_from_the_vacuum_eV": {"r²SCAN+rVV10": {"highest_filled": -5.68, "lowest_empty": -1.26}, "HSE06-D3(BJ)": {"highest_filled": -6.32, "lowest_empty": -1.05}}, "dipole_e_Å": -0.16}, {"state": "the leaving gas", "is": "a molecule of H₂", "lengths_Å": {"H105–H117": 0.74}, "bonded_neighbours_Å": {"H105": "H117 0.74", "H117": "H105 0.74"}, "bader_charges_e": {"H105": 0.0, "H117": 0.0}, "loewdin_charges_e": {"H105": 0.04, "H117": 0.04, "mean of all atoms": 0.04}, "homo_lumo_gap_eV": {"r²SCAN+rVV10": 10.91, "HSE06-D3(BJ)": 11.49}}], "vibrations_at_its_top": {"method": "r²SCAN+rVV10, harmonic, with imaginary wavenumbers written as negative", "moving_atoms": "H7OSi2", "zero_point_energy_less_the_reactants_eV": -0.07, "wavenumbers_per_cm": [2279, 2225, 2199, 2190, 2172, 2074, 1459, 1068, 1000, 970, 936, 934, 875, 857, 776, 717, 628, 577, 463, 421, 402, 330, 213, 153, 148, 110, 90, 42, 26, -832]}, "positions_Å": {"the saddle": "Si75 6.41 8.10 14.64; O104 7.38 8.67 15.92; H105 8.03 9.52 15.92; Si116 7.32 8.89 17.70; H117 8.48 10.14 16.95; H118 6.33 7.76 17.82; H119 6.54 10.05 18.20; Si120 9.14 8.21 18.99; H121 9.95 7.26 18.17; H122 8.70 7.48 20.22; H123 10.00 9.35 19.37", "the surface after the step": "Si75 6.44 8.10 14.70; O104 7.33 8.53 15.99; Si116 7.15 8.68 17.61; H118 6.14 7.72 18.13; H119 6.63 10.05 17.93; Si120 9.20 8.40 18.72; H121 9.85 7.12 18.37; H122 8.90 8.39 20.18; H123 10.13 9.52 18.43"}}, {"sort": "exchange of its H with the face's N–H", "equation": "N–H* + Si₂H₆ → N–SiH₂(SiH₃)* + H₂", "reacting_bonds": {"where_the_path's_search_began": "at an NH₂ bonded to one Si, with that group's own hydrogen", "bonds_to_form": ["H114–H117", "Si116–N113"], "bonds_to_break": ["N113–H114", "Si116–H117"]}, "outcome": "One saddle was found on the path.", "clusters": "A value “on a cluster” is the slab's in ωB97M-V, plus the named method's less ωB97M-V's on H11NSi3, which is cut from each structure around the reacting atoms, with H on its 3 cut bonds. A gas is its own cluster. Those runs are the DFT code's, all-electron and scalar-relativistic, with the functionals in x2c-TZVPPall with added diffuse functions, and with no counterpoise correction. CCSD(T) is on restricted Hartree–Fock orbitals, with a frozen core and frozen natural orbitals, in x2c-TZVPPall, and MP2 adds the step to x2c-QZVPPall with diffuse functions, without extrapolating. Whatever the cluster leaves out, such as most of a molecule's binding by dispersion, stays the hybrid's. As a test of the cut, the change from r²SCAN+rVV10 to ωB97M-V in the barrier differs by 0.05 eV between cluster and slab, or 4% of that value.", "values": [{"quantity": "barrier, from the bound molecule to the highest saddle", "eV": {"r²SCAN+rVV10": 1.57, "HSE06-D3(BJ)": 1.58, "optB88-vdW": 1.57, "rev-vdW-DF2": 1.48, "ωB97M-V": 1.7}, "agreement": "The slab's 5 methods with dispersion span 0.22 eV, or 14% of r²SCAN+rVV10's value."}, {"quantity": "energy of the highest saddle, from the reactants apart", "eV": {"r²SCAN+rVV10": 1.1, "CCSD(T) on a cluster": 1.24, "HSE06-D3(BJ)": 1.0, "optB88-vdW": 1.0, "rev-vdW-DF2": 1.06, "ωB97M-V": 1.15}, "agreement": "The slab's 5 methods with dispersion agree on the sign, and span 0.15 eV, or 14% of r²SCAN+rVV10's value."}, {"quantity": "reaction energy with all the products on the surface, from the reactants apart", "eV": {"r²SCAN+rVV10": -0.43, "CCSD(T) on a cluster": -0.47, "HSE06-D3(BJ)": -0.47, "optB88-vdW": -0.51, "rev-vdW-DF2": -0.39, "ωB97M-V": -0.46}, "agreement": "The slab's 5 methods with dispersion agree on the sign, and span 0.12 eV, or 28% of r²SCAN+rVV10's value."}, {"quantity": "reaction energy with the by-product in the gas, from the reactants apart"}], "states": [{"state": "the saddle", "is": "a saddle", "energy_eV": 1.1, "lengths_Å": {"H114–H117": 1.68, "Si116–N113": 1.86, "N113–H114": 1.05, "Si116–H117": 2.34}, "angles_deg": {"N113–H114–H117": 125, "Si116–H117–H114": 65, "H114–N113–Si116": 96, "H117–Si116–N113": 70}, "imaginary_wavenumber_per_cm": 244, "bonded_neighbours_Å": {"N113": "H115 1.02, H114 1.05, Si84 1.81, Si116 1.86", "H114": "N113 1.05", "Si116": "H118 1.48, H119 1.50, N113 1.86, Si120 2.31", "H117": "none"}, "bader_charges_e": {"N113": -1.72, "H114": 0.46, "Si116": 1.63, "H117": -0.56}, "loewdin_charges_e": {"N113": -0.76, "H114": 0.34, "Si116": 0.61, "H117": -0.43, "mean of all atoms": 0.06}, "gap_eV": {"r²SCAN+rVV10": 4.07, "HSE06-D3(BJ)": 4.63}, "dipole_e_Å": -0.3}, {"state": "the path's end", "is": "a minimum", "energy_eV": -0.43, "lengths_Å": {"H114–H117": 0.75, "Si116–N113": 1.73, "N113–H114": 2.68, "Si116–H117": 3.56}, "bonded_neighbours_Å": {"N113": "H115 1.01, Si84 1.71, Si116 1.73", "H114": "H117 0.75", "Si116": "H119 1.49, H118 1.49, N113 1.73, Si120 2.34", "H117": "H114 0.75"}, "loewdin_charges_e": {"N113": -0.96, "H114": 0.01, "Si116": 0.69, "H117": 0.05, "mean of all atoms": 0.06}, "gap_eV": {"r²SCAN+rVV10": 4.43, "HSE06-D3(BJ)": 5.29}, "dipole_e_Å": -0.12}, {"state": "the surface after the step", "is": "a minimum", "lengths_Å": {"Si116–N113": 1.73}, "bonded_neighbours_Å": {"N113": "H115 1.01, Si84 1.71, Si116 1.73", "Si116": "H119 1.49, H118 1.49, N113 1.73, Si120 2.34"}, "loewdin_charges_e": {"N113": -0.97, "Si116": 0.72, "mean of all atoms": 0.06}, "gap_eV": {"r²SCAN+rVV10": 4.38, "HSE06-D3(BJ)": 5.21}, "band_edges_from_the_vacuum_eV": {"r²SCAN+rVV10": {"highest_filled": -5.65, "lowest_empty": -1.27}, "HSE06-D3(BJ)": {"highest_filled": -6.31, "lowest_empty": -1.1}}, "dipole_e_Å": -0.14}]}, {"sort": "exchange of its SiH₃ with the face's O–H", "equation": "O–H* + Si₂H₆ → O–SiH₃* + SiH₄", "reacting_bonds": {"where_the_path's_search_began": "at an OH bonded to one Si, with that group's own hydrogen", "bonds_to_form": ["H105–Si120", "Si116–O104"], "bonds_to_break": ["O104–H105", "Si116–Si120"]}, "outcome": "One saddle was found on the path.", "clusters": "A value “on a cluster” is the slab's in ωB97M-V, plus the named method's less ωB97M-V's on H10OSi3, which is cut from each structure around the reacting atoms, with H on its 3 cut bonds. A gas is its own cluster. Those runs are the DFT code's, all-electron and scalar-relativistic, with the functionals in x2c-TZVPPall with added diffuse functions, and with no counterpoise correction. CCSD(T) is on restricted Hartree–Fock orbitals, with a frozen core and frozen natural orbitals, in x2c-TZVPPall, and MP2 adds the step to x2c-QZVPPall with diffuse functions, without extrapolating. Whatever the cluster leaves out, such as most of a molecule's binding by dispersion, stays the hybrid's. As a test of the cut, the change from r²SCAN+rVV10 to ωB97M-V in the barrier differs by 0.02 eV between cluster and slab, or 1% of that value.", "values": [{"quantity": "barrier, from the bound molecule to the highest saddle", "eV": {"r²SCAN+rVV10": 1.67, "HSE06-D3(BJ)": 1.67, "optB88-vdW": 1.69, "rev-vdW-DF2": 1.63, "ωB97M-V": 1.79}, "agreement": "The slab's 5 methods with dispersion span 0.16 eV, or 10% of r²SCAN+rVV10's value."}, {"quantity": "energy of the highest saddle, from the reactants apart", "eV": {"r²SCAN+rVV10": 1.2, "CCSD(T) on a cluster": 1.34, "HSE06-D3(BJ)": 1.08, "optB88-vdW": 1.12, "rev-vdW-DF2": 1.21, "ωB97M-V": 1.24}, "agreement": "The slab's 5 methods with dispersion agree on the sign, and span 0.16 eV, or 13% of r²SCAN+rVV10's value."}, {"quantity": "reaction energy with all the products on the surface, from the reactants apart", "eV": {"r²SCAN+rVV10": -1.26, "CCSD(T) on a cluster": -1.41, "HSE06-D3(BJ)": -1.31, "optB88-vdW": -1.39, "rev-vdW-DF2": -1.17, "ωB97M-V": -1.41}, "agreement": "The slab's 5 methods with dispersion agree on the sign, and span 0.24 eV, or 19% of r²SCAN+rVV10's value."}, {"quantity": "reaction energy with the by-product in the gas, from the reactants apart"}, {"quantity": "desorption energy of the by-product, which includes the surface's relaxation afterwards, with no barrier searched for", "eV": {"r²SCAN+rVV10": 0.24, "CCSD(T) on a cluster": 0.27, "HSE06-D3(BJ)": 0.31, "optB88-vdW": 0.3, "rev-vdW-DF2": 0.22, "ωB97M-V": 0.27}, "agreement": "The slab's 5 methods with dispersion agree on the sign, and span 0.09 eV, or 38% of r²SCAN+rVV10's value."}], "states": [{"state": "the saddle", "is": "a saddle", "energy_eV": 1.2, "lengths_Å": {"H105–Si120": 2.18, "Si116–O104": 1.8, "O104–H105": 1.05, "Si116–Si120": 2.74}, "angles_deg": {"O104–H105–Si120": 138, "Si116–Si120–H105": 49, "H105–O104–Si116": 92, "Si120–Si116–O104": 81}, "imaginary_wavenumber_per_cm": 421, "bonded_neighbours_Å": {"O104": "H105 1.05, Si75 1.72, Si116 1.80", "H105": "O104 1.05", "Si116": "H118 1.48, H119 1.49, H117 1.50, O104 1.80, Si120 2.74", "Si120": "H122 1.50, H121 1.50, H123 1.51, Si116 2.74"}, "bader_charges_e": {"O104": -1.57, "H105": 0.53, "Si116": 2.73, "Si120": 1.66}, "loewdin_charges_e": {"O104": -0.71, "H105": 0.34, "Si116": 0.75, "Si120": 0.1, "mean of all atoms": 0.06}, "gap_eV": {"r²SCAN+rVV10": 3.91, "HSE06-D3(BJ)": 4.41}, "dipole_e_Å": -0.53}, {"state": "the path's end", "is": "a minimum", "energy_eV": -1.26, "lengths_Å": {"H105–Si120": 1.48, "Si116–O104": 1.63, "O104–H105": 3.12, "Si116–Si120": 4.1}, "bonded_neighbours_Å": {"O104": "Si75 1.63, Si116 1.63", "H105": "Si120 1.48", "Si116": "H119 1.48, H118 1.48, H117 1.49, O104 1.63", "Si120": "H123 1.48, H105 1.48, H121 1.48, H122 1.49"}, "bader_charges_e": {"O104": -1.69, "H105": -0.69, "Si116": 2.95, "Si120": 2.78}, "loewdin_charges_e": {"O104": -0.82, "H105": -0.1, "Si116": 0.97, "Si120": 0.57, "mean of all atoms": 0.06}, "gap_eV": {"r²SCAN+rVV10": 4.47, "HSE06-D3(BJ)": 5.18}, "dipole_e_Å": -0.05}, {"state": "the surface after the step", "is": "a minimum", "lengths_Å": {"Si116–O104": 1.63}, "bonded_neighbours_Å": {"O104": "Si75 1.63, Si116 1.63", "Si116": "H119 1.48, H118 1.48, H117 1.49, O104 1.63"}, "bader_charges_e": {"O104": -1.7, "Si116": 2.96}, "loewdin_charges_e": {"O104": -0.82, "Si116": 0.98, "mean of all atoms": 0.06}, "gap_eV": {"r²SCAN+rVV10": 4.48, "HSE06-D3(BJ)": 5.2}, "band_edges_from_the_vacuum_eV": {"r²SCAN+rVV10": {"highest_filled": -5.39, "lowest_empty": -0.92}, "HSE06-D3(BJ)": {"highest_filled": -6.04, "lowest_empty": -0.84}}, "dipole_e_Å": 0.03}]}, {"sort": "exchange of its SiH₃ with the face's N–H", "equation": "N–H* + Si₂H₆ → N–SiH₃* + SiH₄", "reacting_bonds": {"where_the_path's_search_began": "at an NH₂ bonded to one Si, with that group's own hydrogen", "bonds_to_form": ["H107–Si120", "Si116–N106"], "bonds_to_break": ["N106–H107", "Si116–Si120"]}, "outcome": "One saddle was found on the path.", "values": [{"quantity": "barrier, from the bound molecule to the highest saddle", "eV": {"r²SCAN+rVV10": 1.77, "HSE06-D3(BJ)": 1.73, "optB88-vdW": 1.73, "rev-vdW-DF2": 1.66, "ωB97M-V": 1.81}, "agreement": "The slab's 5 methods with dispersion span 0.15 eV, or 8% of r²SCAN+rVV10's value."}, {"quantity": "energy of the highest saddle, from the reactants apart", "eV": {"r²SCAN+rVV10": 1.3, "HSE06-D3(BJ)": 1.14, "optB88-vdW": 1.16, "rev-vdW-DF2": 1.24, "ωB97M-V": 1.26}, "agreement": "The slab's 5 methods with dispersion agree on the sign, and span 0.16 eV, or 12% of r²SCAN+rVV10's value."}, {"quantity": "reaction energy with all the products on the surface, from the reactants apart", "eV": {"r²SCAN+rVV10": -0.72, "HSE06-D3(BJ)": -0.76, "optB88-vdW": -0.85, "rev-vdW-DF2": -0.67, "ωB97M-V": -0.87}, "agreement": "The slab's 5 methods with dispersion agree on the sign, and span 0.20 eV, or 28% of r²SCAN+rVV10's value."}, {"quantity": "reaction energy with the by-product in the gas, from the reactants apart"}, {"quantity": "desorption energy of the by-product, which includes the surface's relaxation afterwards, with no barrier searched for", "eV": {"r²SCAN+rVV10": 0.24, "HSE06-D3(BJ)": 0.31, "optB88-vdW": 0.31, "rev-vdW-DF2": 0.24, "ωB97M-V": 0.27}, "agreement": "The slab's 5 methods with dispersion agree on the sign, and span 0.07 eV, or 29% of r²SCAN+rVV10's value."}], "states": [{"state": "the saddle", "is": "a saddle", "energy_eV": 1.3, "lengths_Å": {"H107–Si120": 2.57, "Si116–N106": 1.86, "N106–H107": 1.04, "Si116–Si120": 3.01}, "angles_deg": {"N106–H107–Si120": 126, "Si116–Si120–H107": 48, "H107–N106–Si116": 102, "Si120–Si116–N106": 81}, "imaginary_wavenumber_per_cm": 154, "bonded_neighbours_Å": {"N106": "H108 1.03, H107 1.04, Si76 1.81, Si116 1.86", "H107": "N106 1.04", "Si116": "H118 1.47, H119 1.47, H117 1.50, N106 1.86", "Si120": "H121 1.50, H123 1.52, H122 1.54"}, "bader_charges_e": {"N106": -1.76, "H107": 0.45, "Si116": 2.77, "Si120": 1.5}, "loewdin_charges_e": {"N106": -0.77, "H107": 0.33, "Si116": 0.73, "Si120": -0.1, "mean of all atoms": 0.06}, "gap_eV": {"r²SCAN+rVV10": 3.31, "HSE06-D3(BJ)": 3.81}, "dipole_e_Å": -0.57}, {"state": "the path's end", "is": "a minimum", "energy_eV": -0.72, "lengths_Å": {"H107–Si120": 1.48, "Si116–N106": 1.73, "N106–H107": 3.22, "Si116–Si120": 4.68}, "bonded_neighbours_Å": {"N106": "H108 1.01, Si76 1.70, Si116 1.73", "H107": "Si120 1.48", "Si116": "H119 1.48, H117 1.49, H118 1.49, N106 1.73", "Si120": "H121 1.48, H107 1.48, H123 1.48, H122 1.49"}, "bader_charges_e": {"N106": -2.02, "H107": -0.69, "Si116": 2.91, "Si120": 2.77}, "loewdin_charges_e": {"N106": -0.96, "H107": -0.1, "Si116": 0.86, "Si120": 0.56, "mean of all atoms": 0.06}, "gap_eV": {"r²SCAN+rVV10": 4.46, "HSE06-D3(BJ)": 5.24}, "dipole_e_Å": -0.1}, {"state": "the surface after the step", "is": "a minimum", "lengths_Å": {"Si116–N106": 1.73}, "bonded_neighbours_Å": {"N106": "H108 1.01, Si76 1.70, Si116 1.73", "Si116": "H119 1.48, H117 1.49, H118 1.49, N106 1.73"}, "bader_charges_e": {"N106": -2.01, "Si116": 2.91}, "loewdin_charges_e": {"N106": -0.96, "Si116": 0.87, "mean of all atoms": 0.06}, "gap_eV": {"r²SCAN+rVV10": 4.46, "HSE06-D3(BJ)": 5.21}, "band_edges_from_the_vacuum_eV": {"r²SCAN+rVV10": {"highest_filled": -5.54, "lowest_empty": -1.08}, "HSE06-D3(BJ)": {"highest_filled": -6.19, "lowest_empty": -0.98}}, "dipole_e_Å": -0.07}]}], "rates": {"about": "Rates are by transition-state theory, from each named method's energies on r²SCAN+rVV10's structures, with a value for each temperature. The spread is the range of the methods' logarithms. rev-vdW-DF2 and optB88-vdW are close kin, so their agreement shows little. Gases are ideal, with their translation, rigid rotation, symmetry number and spin. Calculated vibrations are r²SCAN+rVV10's harmonic ones, of the whole molecule and of the surface's light atoms that it engages. A small imaginary one counts as real, and any under 50 cm⁻¹ is raised to that. Estimated vibrations come from a rule of ours, which turns a gas's rigid motions into soft vibrations and is fitted to calculated ones, so their prefactors are only typical ones. On 919 calculated states, most of them outside that fit, it misses the free energy's thermal part by 12% on average (about 13-fold in a rate at 280 °C), and by far more with bulky ligands, so it's shifted to match a like calculated state where there is one. Every site is taken to cover 0.2 nm², to match the calculated one, to ignore its neighbours and to trap each molecule that strikes it while it's empty. Desorption follows from that by detailed balance. “At once” marks a constant over kT/h, about 10¹³ s⁻¹, where this theory fails and no spread is given. A reaction's rate is how fast an unreacted site is converted for good, if that were its only reaction. A product can fall back until its by-product leaves, or until a further step uses it up, which is assumed to take a second. Only the time that a site spends unreacted is counted, so a rate can exceed that step's. The rate includes the wait for a molecule, so it can't exceed the collisions, and methods that all reach that limit may still differ on the barrier. Tunnelling, other conformers and a weakly bound molecule's free gliding are left out, so the spread isn't the whole error. These are single steps on an ideal face, and not rates of growth.", "celsius": [150, 250, 350, 450], "gas_pressure_Pa": 10, "log10_collisions_with_a_site_per_second": [4.5, 4.5, 4.4, 4.4], "the_whole_molecule": {"vibrations": "calculated", "entropy_of_adsorption_J_per_mol_K_at_250_C_and_1_bar": -142, "desorption": {"log10_prefactor_per_second_at_250_C": 15.7, "arrhenius_activation_energy_eV_at_250_C": {"r²SCAN+rVV10": 0.35, "rev-vdW-DF2": 0.3, "optB88-vdW": 0.46, "HSE06-D3(BJ)": 0.47, "ωB97M-V": 0.44}, "log10_rate_constant_per_second": {"r²SCAN+rVV10": [11.4, 12.2, 12.8, 13.1], "rev-vdW-DF2": [12.0, 12.7, "at once", "at once"], "optB88-vdW": [10.2, 11.2, 11.9, 12.4], "HSE06-D3(BJ)": [10.0, 11.1, 11.8, 12.3], "ωB97M-V": [10.4, 11.5, 12.1, 12.6], "spread": [2.0, 1.6, null, null]}}, "log10_share_of_sites_taken_if_it_did_not_react": {"r²SCAN+rVV10": [-6.9, -7.8, -8.3, -8.7], "rev-vdW-DF2": [-7.5, -8.3, -8.8, -9.1], "optB88-vdW": [-5.7, -6.8, -7.5, -8.0], "HSE06-D3(BJ)": [-5.5, -6.6, -7.4, -7.9], "ωB97M-V": [-5.9, -7.0, -7.7, -8.2], "spread": [2.0, 1.7, 1.4, 1.2]}}, "reactions": [{"equation": "O–H* + Si₂H₆ → O–SiH₂(SiH₃)* + H₂", "vibrations": "calculated", "over_its_transition_state_from_the_bound_molecule": {"log10_prefactor_per_second_at_250_C": 12.0, "arrhenius_activation_energy_eV_at_250_C": {"r²SCAN+rVV10": 1.31, "rev-vdW-DF2": 1.26, "optB88-vdW": 1.33, "HSE06-D3(BJ)": 1.33, "ωB97M-V": 1.49}, "log10_rate_constant_per_second": {"r²SCAN+rVV10": [-3.6, -0.6, 1.4, 2.9], "rev-vdW-DF2": [-2.9, -0.1, 1.9, 3.3], "optB88-vdW": [-3.8, -0.8, 1.3, 2.7], "HSE06-D3(BJ)": [-3.8, -0.8, 1.3, 2.7], "ωB97M-V": [-5.7, -2.3, 0.0, 1.6], "spread": [2.8, 2.2, 1.9, 1.7]}}, "log10_reverse_rate_constant_per_second": {"r²SCAN+rVV10": [-10.2, -5.9, -3.1, -1.0], "rev-vdW-DF2": [-9.4, -5.3, -2.5, -0.5], "optB88-vdW": [-10.6, -6.2, -3.3, -1.2], "HSE06-D3(BJ)": [-9.7, -5.5, -2.7, -0.7], "ωB97M-V": [-11.8, -7.2, -4.1, -1.9], "spread": [2.4, 1.9, 1.6, 1.4]}, "log10_chance_that_a_colliding_molecule_reacts_before_it_leaves": {"r²SCAN+rVV10": [-15.0, -12.9, -11.4, -10.3], "rev-vdW-DF2": [-15.0, -12.8, -11.3, -10.2], "optB88-vdW": [-14.0, -12.0, -10.7, -9.7], "HSE06-D3(BJ)": [-13.8, -11.9, -10.6, -9.6], "ωB97M-V": [-16.2, -13.8, -12.1, -10.9], "spread": [2.4, 1.9, 1.5, 1.3]}, "log10_rate_per_site_per_second_if_it_were_the_only_reaction": {"r²SCAN+rVV10": [-10.5, -8.4, -6.9, -5.9], "rev-vdW-DF2": [-10.5, -8.4, -6.9, -5.8], "optB88-vdW": [-9.5, -7.6, -6.2, -5.3], "HSE06-D3(BJ)": [-9.3, -7.4, -6.1, -5.2], "ωB97M-V": [-11.7, -9.3, -7.7, -6.5], "spread": [2.4, 1.9, 1.6, 1.3]}}, {"equation": "N–H* + Si₂H₆ → N–SiH₂(SiH₃)* + H₂", "vibrations": "calculated and estimated", "over_its_transition_state_from_the_bound_molecule": {"log10_prefactor_per_second_at_250_C": 10.9, "log10_rate_constant_per_second": {"r²SCAN+rVV10": [-6.8, -3.4, -1.1, 0.6], "rev-vdW-DF2": [-5.8, -2.6, -0.4, 1.1], "optB88-vdW": [-6.9, -3.5, -1.1, 0.5], "HSE06-D3(BJ)": [-7.0, -3.6, -1.3, 0.4], "ωB97M-V": [-8.4, -4.7, -2.2, -0.4], "spread": [2.6, 2.1, 1.8, 1.5]}}, "log10_rate_per_site_per_second_if_it_were_the_only_reaction": {"r²SCAN+rVV10": [-13.7, -11.2, -9.5, -8.2], "rev-vdW-DF2": [-13.3, -10.9, -9.2, -8.0], "optB88-vdW": [-12.5, -10.2, -8.6, -7.5], "HSE06-D3(BJ)": [-12.5, -10.2, -8.7, -7.5], "ωB97M-V": [-14.3, -11.7, -9.9, -8.5], "spread": [1.8, 1.5, 1.3, 1.0]}}, {"equation": "O–H* + Si₂H₆ → O–SiH₃* + SiH₄", "vibrations": "calculated and estimated", "over_its_transition_state_from_the_bound_molecule": {"log10_prefactor_per_second_at_250_C": 11.5, "log10_rate_constant_per_second": {"r²SCAN+rVV10": [-7.3, -3.7, -1.2, 0.5], "rev-vdW-DF2": [-6.8, -3.3, -0.9, 0.8], "optB88-vdW": [-7.5, -3.9, -1.4, 0.4], "HSE06-D3(BJ)": [-7.3, -3.7, -1.3, 0.5], "ωB97M-V": [-8.8, -4.9, -2.3, -0.4], "spread": [2.0, 1.6, 1.4, 1.2]}}, "log10_rate_per_site_per_second_if_it_were_the_only_reaction": {"r²SCAN+rVV10": [-14.2, -11.5, -9.6, -8.2], "rev-vdW-DF2": [-14.3, -11.5, -9.7, -8.3], "optB88-vdW": [-13.2, -10.7, -8.9, -7.6], "HSE06-D3(BJ)": [-12.8, -10.3, -8.7, -7.4], "ωB97M-V": [-14.7, -11.9, -9.9, -8.5], "spread": [1.9, 1.6, 1.2, 1.1]}}, {"equation": "N–H* + Si₂H₆ → N–SiH₃* + SiH₄", "vibrations": "calculated and estimated", "over_its_transition_state_from_the_bound_molecule": {"log10_prefactor_per_second_at_250_C": 12.0, "log10_rate_constant_per_second": {"r²SCAN+rVV10": [-8.2, -4.3, -1.7, 0.2], "rev-vdW-DF2": [-6.9, -3.3, -0.8, 1.0], "optB88-vdW": [-7.7, -4.0, -1.4, 0.5], "HSE06-D3(BJ)": [-7.7, -3.9, -1.4, 0.5], "ωB97M-V": [-8.7, -4.8, -2.1, -0.1], "spread": [1.8, 1.5, 1.3, 1.1]}}, "log10_rate_per_site_per_second_if_it_were_the_only_reaction": {"r²SCAN+rVV10": [-15.1, -12.1, -10.0, -8.5], "rev-vdW-DF2": [-14.4, -11.5, -9.6, -8.1], "optB88-vdW": [-13.4, -10.7, -8.9, -7.6], "HSE06-D3(BJ)": [-13.2, -10.6, -8.7, -7.4], "ωB97M-V": [-14.6, -11.7, -9.8, -8.3], "spread": [1.9, 1.5, 1.3, 1.1]}}]}, "run_times": ["placing of the adsorbate's starts, by geometry alone: 3 s on 4 vCPUs (AMD EPYC).", "relaxations with a learned potential, and not DFT, 2 runs (123 atoms): 2 to 38 s each on one shared H100.", "anneals by molecular dynamics, and relaxations with a learned potential, and not DFT, 5 runs (118 to 123 atoms): 42 to 64 s each on one shared H100.", "search for poses with the learned potential PET-MAD-S 1.6.0 and D3 (123 atoms): 1,977 s on 16 vCPUs (AMD EPYC).", "r²SCAN+rVV10 relaxation, with the learned potential PET-MAD choosing the steps, 19 runs (115 to 123 atoms): 34 to 274 s each on 16 vCPUs (AMD EPYC, Intel Xeon).", "r²SCAN+rVV10 single point, with a search for lower electronic states, 26 runs (115 to 123 atoms): 38 to 206 s each on 16 vCPUs (AMD EPYC, Intel Xeon).", "r²SCAN+rVV10 relaxation of a molecule in the DFT code, with the learned potential PET-MAD choosing the steps, 5 runs (2 to 8 atoms): 15 to 52 s each on 8 vCPUs (AMD EPYC, Intel Xeon).", "r²SCAN+rVV10 single point of a molecule in the DFT code, with a search for lower electronic states, 5 runs (2 to 8 atoms): 17 to 65 s each on 8 vCPUs (AMD EPYC, Intel Xeon).", "search for the step's paths with the learned potential PET-MAD and D3(BJ), 4 runs (123 atoms): 2,687 to 8,064 s each on 16 vCPUs (AMD EPYC).", "first guesses at the step's saddles with the learned potential PET-MAD and D3(BJ), 4 runs (123 atoms): 327 to 607 s each on 16 vCPUs (AMD EPYC, Intel Xeon).", "searches for saddles and their ends with a learned potential, and not DFT, 12 runs (123 atoms): 35 to 686 s each on one shared H100.", "turning groups about their bonds, with no energies, 4 runs: 4 s each on 4 vCPUs (AMD EPYC).", "checks of the proposed structures with the learned potential PET-MAD and D3(BJ), 4 runs (123 atoms): 136 to 326 s each on 8 vCPUs (AMD EPYC).", "r²SCAN+rVV10 search for saddles and their ends in the DFT code, with the learned potential PET-MAD choosing the steps, 4 runs (123 atoms): 689 to 1,815 s each on 32 vCPUs (AMD EPYC, Intel Xeon).", "rev-vdW-DF2 single point of a molecule in the DFT code, with a search for lower electronic states, 5 runs (2 to 8 atoms): 10 to 44 s each on 8 vCPUs (AMD EPYC, Intel Xeon).", "optB88-vdW single point of a molecule in the DFT code, with a search for lower electronic states, 5 runs (2 to 8 atoms): 11 to 43 s each on 8 vCPUs (AMD EPYC, Intel Xeon).", "HSE06-D3(BJ) single point of a molecule in the DFT code, with a search for lower electronic states, 5 runs (2 to 8 atoms): 10 to 47 s each on 8 vCPUs (AMD EPYC, Intel Xeon).", "ωB97M-V single point of a molecule in the DFT code, with a search for lower electronic states, 5 runs (2 to 8 atoms): 67 to 153 s each on 8 vCPUs (Intel Xeon).", "rev-vdW-DF2 single point, with a search for lower electronic states, 2 runs (115 to 123 atoms): 25 to 38 s each on 16 vCPUs (AMD EPYC).", "optB88-vdW single point, with a search for lower electronic states, 2 runs (115 to 123 atoms): 29 to 34 s each on 16 vCPUs (AMD EPYC).", "HSE06-D3(BJ) single point, with a search for lower electronic states (115 atoms): 16 s on one H200.", "ωB97M-V single point, with a search for lower electronic states (115 atoms): 33 s on one H200.", "rev-vdW-DF2 single points on 4 structures in the DFT code, with a search for lower electronic states, 4 runs (123 atoms): 123 to 453 s each on 16 vCPUs (AMD EPYC, Intel Xeon).", "optB88-vdW single points on 4 structures in the DFT code, with a search for lower electronic states, 4 runs (123 atoms): 279 to 1,178 s each on 16 vCPUs (Intel Xeon).", "HSE06-D3(BJ) single points on 4 structures in the DFT code, with a search for lower electronic states, 4 runs (123 atoms): 785 to 2,007 s each on 16 vCPUs (AMD EPYC, Intel Xeon).", "ωB97M-V single points on 4 structures in the DFT code, with a search for lower electronic states, 4 runs (123 atoms): 2,227 to 7,404 s each on 16 vCPUs (AMD EPYC, Intel Xeon).", "r²SCAN+rVV10 force constants by finite differences in the DFT code, 8 runs (115 to 123 atoms): 160 to 992 s each on 16 vCPUs (AMD EPYC, Intel Xeon).", "r²SCAN+rVV10 force constants by finite differences in the DFT code, 2 runs (2 to 8 atoms): 29 to 174 s each on 8 vCPUs (AMD EPYC).", "HSE06-D3(BJ) single point, with a search for lower electronic states (123 atoms): 320 s on 16 vCPUs (Intel Xeon).", "ωB97M-V single point, with a search for lower electronic states (123 atoms): 1,242 s on 16 vCPUs (Intel Xeon).", "single points of a molecule or a capped cluster in HSE06-D3(BJ), ωB97M-V, r²SCAN+rVV10, in a triple-zeta basis, in the DFT code, 18 runs (2 to 15 atoms): 4 to 12 s each on 8 vCPUs (AMD EPYC, Intel Xeon).", "CCSD(T) of a molecule or a capped cluster in a triple-zeta basis, with MP2 in a quadruple-zeta one, in the DFT code, 18 runs (2 to 15 atoms): 4 to 75 s each on 8 vCPUs (AMD EPYC, Intel Xeon)."]}